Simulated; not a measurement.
{"formula": "BaSr2Sb2", "space_group": "P-3m1", "property": "quasiparticle band gap", "method": {"name": "G₀W₀ from r²SCAN, without phonons or spin–orbit coupling, but for the values that name the coupling", "program": "dft", "known_error": "In our tests on 16 semiconductors with heavy atoms, none an oxide, G₀W₀ from r²SCAN missed the measured band gap by 0.2 eV on average without spin–orbit coupling, and by 0.13 with it."}, "notes": ["For the gap with spin–orbit coupling, each band edge is moved as the coupling moves it in r²SCAN.", "The DFT code gives the quasiparticle levels, and our own scripts extrapolate them in plane waves and k-points and interpolate them onto a denser mesh of k-points."], "structure": {"cell": {"a": 5.442, "c": 8.193}, "sites": [["Ba", "1a", 0, 0, 0], ["Sr", "2d", "1/3", "2/3", 0.3484], ["Sb", "2d", "1/3", "2/3", 0.765]], "relaxed_in": "r²SCAN+rVV10", "starting_structure": "a calculated one, made by putting other elements into a structure from the Materials Project or the Crystallography Open Database and relaxing it with the learned potential PET-OMat"}, "values": {"band_gap_eV": 2.05, "gap_type": "indirect", "valence_top_at": "Γ", "conduction_bottom_at": "M", "least_direct_gap_eV": 2.43, "least_direct_gap_at": "Γ", "numerical_error_eV": 0.05, "quasiparticle_weight_at_valence_top": 0.76, "quasiparticle_weight_at_conduction_bottom": 0.78, "gap_between_the_same_states_in_r²SCAN_eV": 1.43, "gap_between_the_same_states_with_bare_exchange_eV": 6.1, "band_gap_with_spin_orbit_eV": 1.99, "least_direct_gap_with_spin_orbit_eV": 2.37}, "ground_state": {"method": "r²SCAN+rVV10", "program": "dft", "energy_above_hull_meV_per_atom": 7, "band_gap_eV": 1.4, "band_gap_with_spin_orbit_eV": 1.34, "magnetic_order": "none"}, "notes_on_the_results": {"notes": ["G₀W₀ starts from r²SCAN without rVV10, whose gap on this structure is 1.43 eV.", "On 72 k-points, with the screening and the empty bands cut off at 100 eV, G₀W₀'s gap is an unconverged 1.95 eV. Extrapolating the mesh, from 36 and 72 points, changes that by 0.00 eV. Extrapolating the basis, by runs with harder PAW files and cutoffs of up to 260 eV on a coarser mesh, and by a remainder that is fitted to higher cutoffs in small cells, changes it by +0.10 eV. The numerical error is about ±0.05 eV, mostly from the basis."]}, "run_times": {"this_property": ["G₀W₀@r²SCAN quasiparticle energies with their ground state, 5 runs (5 atoms): from 12 s (4 k-points, 507 bands, 100 eV screening cutoff) to 81 s (4 k-points, 2,037 bands, 260 eV screening cutoff) on 4 vCPUs (Intel Xeon), summing to 2.9 min.", "G₀W₀@r²SCAN quasiparticle energies with their ground state (5 atoms, 72 k-points, 507 bands, 100 eV screening cutoff): 12 s on 16 vCPUs (AMD EPYC).", "r²SCAN+rVV10 single point with band energies (5 atoms, 75 k-points, bands at 13 k-points): 23 s on 4 vCPUs (Intel Xeon).", "r²SCAN single point, 2 runs (5 atoms): 6 s (75 k-points) and 12 s (240 k-points) on 4 vCPUs (AMD EPYC).", "r²SCAN single point with band energies, 3 runs (5 atoms, 75 k-points): from 7 s (bands at 9 k-points) to 16 s (bands at 1 k-point) on 4 vCPUs, summing to 34 s.", "r²SCAN+SOC single point with band energies (5 atoms, 75 k-points, with a search for the band edges over many further k-points): 7 s on 16 vCPUs (AMD EPYC).", "Together these used 22 vCPU-minutes."]}}